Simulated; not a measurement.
{"formula": "CuBS2", "space_group": "I-42d", "property": "point defect", "of": {"defect": "N on S's site"}, "method": {"name": "r²SCAN supercell at one k-point, searched from several starting structures in PBEsol, corrected for its size, and set against HSE06's band edges", "program": "VASP 6.6.1, with our DFT code for the band edges and the permittivity, and pydefect 0.10.1 for the correction", "known_error": "Twenty-four acceptors' levels were 0.26 eV from measured ones on average, and mostly too deep, and localised holes were up to 0.8 eV too deep; formation energies were 0.5 eV off for Schottky and Frenkel pairs, nearly all in halides, and a like calculation of neutral oxygen vacancies was 0.8 eV off."}, "notes": ["Charges from +1 to −1 were calculated, in a supercell of 64 atoms whose images lie 10.0 Å apart. There, at one mean-value k-point, away from Γ, VASP relaxed six defect structures with PBEsol, and then, with r²SCAN, the best at each charge that the defect held. A relaxation stops, often at its first step in the second functional, once it is predicted to gain under 4 meV more in the first or 8 meV in the second, and that gain is counted. One that runs out of steps may have up to 50 meV left. The size correction (after Kumagai and Oba) uses a static permittivity of 9.0 to 9.2 by axis.", "N₂ is taken as no richer than at 1000 K and 1 bar, and all else is at 0 K.", "The remaining notes are on the crystal's structure and ground state.", "r²SCAN puts Cu's and Ag's filled d levels too high, so such a compound's gap is typically 0.6 to 1.1 eV too narrow, and can close."], "caution": "Some of these results are doubtful; see the notes after them.", "values": {"host_band_gap_eV": 2.77, "stable_charges": [0, -1], "further_charges_may_be_stable": true, "transition_levels": [{"charges": "0/-1", "above_valence_band_eV": 0.39, "below_conduction_band_eV": 2.37}], "formation_energy_with_fermi_level_at_valence_band_top_eV": {"0": 3.02, "-1": 3.42}, "formation_energy_with_fermi_level_in_mid_gap_eV": 2.03, "growth_for_these_energies": {"favours_the_defect": "most", "chemical_potentials_from_elements_at_0_K_eV": {"N": -2.05, "S": -0.36}, "in_equilibrium_with": ["solid BN from the Materials Project", "solid Cu₃BS₄ from Alexandria"]}, "unpaired_electrons": {"0": 1, "-1": 0}}, "structure": {"cell": {"a": 4.988, "c": 9.042}, "sites": [["Cu", "4a", 0, 0, 0], ["B", "4b", 0, 0, 0.5], ["S", "8d", 0.303, 0.25, 0.125]], "relaxed_in": "r²SCAN", "starting_structure": "a calculated one from the Materials Project"}, "ground_state": {"method": "r²SCAN", "program": "our DFT code", "energy_above_hull_meV_per_atom": 0, "magnetic_order": "none"}, "notes_on_the_results": {"notes": ["Aligned by the mean electrostatic potential, HSE06's valence-band top lies 0.72 eV below r²SCAN's, and its conduction-band bottom 0.08 eV above r²SCAN's, whose gap is 1.97 eV with the supercell's settings. Unless it is said below, a deep level stays put while those edges move, so its depth changes by that edge's shift.", "At the level (0/−1) the hole is localised on and around one Cu (one with 1 N and 3 S neighbours), though it is at the point of spreading. Its energy is taken from the orbital that it empties, in the distorted cell with that orbital filled, since r²SCAN would spread it out, and moves with the valence-band top from r²SCAN to HSE06. In our tests holes that spread this far over their neighbours came out 0.2 to 0.3 eV too deep in a cell of the usual size. It isn't known whether the defect can turn positive, since no starting structure put a second hole into the first one's distortion.", "At a charge of −1, it has 2 B at 1.48 Å and 2 Cu at 2.07 Å, where S had 2 B at 1.95 Å and 2 Cu at 2.26 Å. At a charge of 0 the defect has the localised hole. 29% of its orbital is on one Cu, with 29% on another Cu and 8% on one N nearby. The first Cu's bond to N, of 2.07 Å, shortens by 0.05 Å, and its 3 bonds to S, of 2.31 to 2.39 Å, lengthen by between 0.00 and 0.06 Å.", "The following capture's numbers are only for information, and aren't settled, since the carrier is loosely trapped, and in GaN such a one's emission came out 0.8 eV too low. At a charge of 0 the defect can capture an electron from the conduction-band bottom, which frees 2.37 eV. The atoms then move, by 1.0 amu^½ Å in mass-weighted distance, and give 0.13 eV to phonons, so the emission peaks at 2.25 eV. Of that relaxation, 0.03 eV is the correction for the cell's size, mostly for the ions' polarisation beyond it. The motion and its forces are only those within the cell. By the forces that set off that motion, the phonons' mean energy is 73 meV, and so the Huang–Rhys factor is 1.7. That makes the band 0.23 eV wide at half its height in the cold, and 0.24 eV at 300 K. The two states' parabolas cross 10.0 eV up, which is the classical barrier to capture without light. Any error in HSE06's gap passes into these energies.", "Only the nearest neighbours are listed, so longer bonds may be left out. HSE06 often makes so wide a gap too narrow, by a few tenths of an eV or, in the widest, by over 2 eV, so levels may lie further from one edge or both than is given, and one just inside the true gap may be missed. The edges' error also passes into the formation energies of charged states, and of those with a shallow or localised carrier."]}, "run_times": {"this_property": ["Our DFT code, r²SCAN single point (8 atoms, 75 k-points): 4 s on 4 vCPUs (AMD EPYC).", "Our DFT code, HSE06 single point with band energies (8 atoms, 75 k-points, bands at 2 k-points): 20 s on 16 vCPUs (AMD EPYC).", "Our DFT code, r²SCAN single point with band energies (8 atoms, 6×6×6 k-mesh, bands at 4 k-points): 6 s on 4 vCPUs (AMD EPYC).", "Our DFT code, r²SCAN DFPT Γ-point phonons, permittivity and Born charges with their ground state (8 atoms, 128 k-points, 128-point k-mesh for the density and further k-points of its own for the field's response): 12 s on 16 vCPUs (AMD EPYC).", "pydefect, finite-size charge corrections, 9 runs: 2 to 4 s each on 4 vCPUs (AMD EPYC), summing to 24 s.", "Its runs, timed or not, include those on the perfect crystal, and any on an element, but not those behind its hull of competing phases."]}}